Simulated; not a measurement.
{"formula": "Ta5Mo4Ni", "space_group": "P4/mmm", "property": "plasma frequency and Fermi velocity", "method": {"name": "r²SCAN", "program": "The DFT code and BoltzTraP2 26.3.1", "known_error": "In our tests on 28 metals, its plasma frequencies missed the measured ones by 13% in the median and were mostly too high, most of all in the magnets Fe and FeSn, at 1.7 and 2.6 times the measured."}, "notes": ["BoltzTraP2 interpolated the bands from 8514 irreducible k-points. The sums over the Fermi surface are at 300 K, without spin–orbit coupling. The plasma frequency is Drude's, unscreened. All electrons are taken to have one mean free path λ, which isn't calculated. Correlations that make electrons heavier are left out.", "These are the figures of the magnetic order that is given, and can change much with that order."], "caution": "The crystal's structure or ground state is in some doubt; see the notes after the results.", "values": {"plasma_frequency_eV": 4.75, "rms_fermi_velocity_1e5_m_per_s": 4.66, "resistivity_times_mean_free_path_1e-16_ohm_m2": 11.7, "lowest_plasma_frequency_eV": 3.65, "highest_plasma_frequency_eV": 5.22, "resistivity_times_mean_free_path_along_best_axis_1e-16_ohm_m2": 9.65, "resistivity_times_mean_free_path_along_worst_axis_1e-16_ohm_m2": 20.0}, "structure": {"cell": {"a": 3.216, "c": 15.691}, "sites": [["Ta", "1a", 0, 0, 0], ["Ta", "2g", 0, 0, 0.2051], ["Ta", "2g", 0, 0, 0.4053], ["Mo", "2h", 0.5, 0.5, 0.1023], ["Mo", "2h", 0.5, 0.5, 0.3084], ["Ni", "1d", 0.5, 0.5, 0.5]], "relaxed_in": "r²SCAN", "starting_structure": "a calculated one from the Alexandria database"}, "ground_state": {"method": "r²SCAN", "program": "dft", "energy_above_hull_meV_per_atom": 41, "magnetic_order": "antiferromagnetic"}, "notes_on_the_results": {"notes": ["The plasma frequency is 5.22 eV in the ab plane and 3.65 along c, with a root mean square of 4.75. On their own k-mesh, these sums have 0.65 states per eV and atom at the Fermi level.", "The resistivity times λ is 9.65 × 10⁻¹⁶ Ω m² in the ab plane and 20.0 along c, with a harmonic mean of 11.7.", "The remaining notes are on the crystal's structure and ground state.", "Only some starts reach its moments, and DFT often gives such a metal moments that the real one lacks, so this one's may not be real."]}, "run_times": {"this_property": ["r²SCAN single point with band energies, 49 runs (20 atoms, 256 k-points, spin-polarised): from 32 s (bands at 35 k-points) to 2.4 min (bands at 320 k-points) on 16 vCPUs, summing to 88 min.", "BoltzTraP2, band interpolation and Boltzmann transport, 6 runs (20 atoms, 38 bands): from 7 s (35 irreducible k-points) to 1.8 min (2,990 irreducible k-points) on 4 vCPUs (AMD EPYC), summing to 2.9 min.", "BoltzTraP2, band interpolation and Boltzmann transport (20 atoms, 38 bands, 8,514 irreducible k-points): 6.0 min on 32 vCPUs (AMD EPYC).", "Together these used 27 vCPU-hours."]}}